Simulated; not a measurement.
{"step": "O–H + H′₂ → O–H′ + HH′", "site": "a dangling bond on O, backed by one Hf", "place": "1.2 Å into the amorphous HfO₂ from interface 1, monolayer WSe₂ under amorphous HfO₂", "stack": "amorphous HfO₂ on monolayer WSe₂", "series": ["the step X–H + H′₂ → X–H′ + HH′ (X is the site's own atom), at the dangling bonds in a stack of amorphous HfO₂ on monolayer WSe₂"], "model": "The clean cell has 210 atoms and is 13.2 × 11.4 Å in the plane. It repeats 6 Å of monolayer WSe₂ and 14 Å of amorphous HfO₂, with no vacuum. The periodic stack alternates unstrained monolayer WSe₂ with amorphous HfO₂, whose outermost O atoms are 12 Å apart, across van der Waals gaps. Two Se atoms have weak bonds, of 3.2 and 3.3 Å, to exposed Hf. The oxide's faces have 2.7 hydroxyl groups per nm². The oxide was melted and quenched alone, between flat walls, on the learned potential NEP89, and then annealed on the learned potential PET-MAD, while a restraint kept the film from polarising along the normal. This one was chosen from 8 that r²SCAN+rVV10 relaxed, by their energies, gaps, built-in fields and odd coordinations. r²SCAN+rVV10 aged it by keeping whichever of 126 local disturbances lowered it, and relaxed its atoms and its period. It is one model of many possible local structures.", "method": "Plane-wave PAW DFT in our DFT code, with waves that fade out about a cutoff of 510 eV and end at 561, the one k-point (¼, ¼, ¼) and 0.01 eV of Gaussian smearing. A model of springs sketched routes for this step, with its possible partners and the sides from which they meet. PET-MAD and another learned potential followed those, and proposed 2 routes. The meta-GGA r²SCAN took a single point at each one's top, and relaxed the ends of the lowest 1, with all atoms free in a fixed lattice. It ran a climbing-image nudged elastic band of five inner images on 1 of them. The screened hybrid HSE06 then relaxed that route's ends and band again. The values in the double range-separated hybrid HISS are single points on HSE06's structures. The values in the GGA RPBE are single points on r²SCAN's structures. In this stack r²SCAN has rVV10 and HSE06 has D3(BJ), and the others have no dispersion. The periodic images of each stage's fitted dipole are removed by this study's own model of layered dielectrics. In the model that corrects for periodic images, the sheet has its bulk crystal's permittivities over one layer's spacing, and a further 0.6 Å of vacuum, with smoothed edges, parts it from the insulator on each side. That width was fitted to the far atoms' potentials in 58 charged states of such stacks with glasses, and in five with h-BN. Every functional's start, top and end were solved with a search for lower electronic states. This is one step at one site of one model, and another mechanism can be lower. The energies have no vibrations, tunnelling or temperature.", "known_errors": "Against 10 measured activation energies of H₂'s reaction with dangling bonds and of the H's loss, with zero-point terms, HSE06 was 0.35 eV off on average (16% of their size). That missed our marks, but beat predicting no change between like cases. The others' mean misses were: HISS 0.36 eV (17%), r²SCAN 0.39 eV (18%). At the Si and Ge of a channel, its barriers counted from H₂ in the gas were on average 0.33 eV too low (21%), and its energies to free an H atom 0.48 eV too high (18%). Some of the measured barriers count from H₂ dissolved in the oxide, which could move that first error by 0.1 eV (6%) either way. Those are all in Si, SiGe, SiC or SiO₂, and no other material's, passivant's or step's energy was checked. In 162 cases drawn at random, a wider search from another seed found a top over 0.1 eV lower in r²SCAN for 11, by up to 1.05 eV (65% of its barrier). In 124 cases, VASP's r²SCAN barrier on the same structures differed by 0.01 eV on average (0.9%).", "notes": ["In HSE06 the path passes a well of at least 0.35 eV, so it is more than one step, and only one of its tops was climbed.", "In r²SCAN the path passes a well of at least 0.40 eV, so it is more than one step, and only one of its tops was climbed.", "An H lies between its bonds at only one of HSE06's and r²SCAN's tops. So r²SCAN's zero-point terms may not suit the hybrids' barriers, and neither the hybrids' rates nor an isotope ratio is given."], "conventions": "The reaction energy is the end's less the start's. Each is this route's own local minimum, with the reactants or the products side by side, and their lowest form can lie well under it. Atoms keep their numbers in the clean stack, but for added ones and the site's own H, which follow those, and z runs across the layers. Each near atom is given in one periodic image, so a bond may cross the cell's edge. An IAO charge is an atom's charge in our DFT code's intrinsic atomic orbitals.", "bonds_in_HSE06": {"broken": ["Hf74–H212", "O195–H211", "H212–H213"], "formed": ["Hf74–H211", "O195–H212", "H211–H213"]}, "barrier_eV": {"HSE06": 0.76, "HISS": 0.81, "r²SCAN": 0.75, "RPBE": 0.92}, "reverse_barrier_eV": {"HSE06": 0.76, "HISS": 0.81, "r²SCAN": 0.75, "RPBE": 0.92}, "reaction_energy_eV": {"HSE06": 0.0, "HISS": 0.0, "r²SCAN": 0.0, "RPBE": 0.0}, "eV over the neutral passivated site alone and H₂ in the gas": {"start": {"HSE06": -0.18, "HISS": 0.0, "r²SCAN": -0.14, "RPBE": 0.37}, "top": {"HSE06": 0.58, "HISS": 0.81, "r²SCAN": 0.61, "RPBE": 1.29}, "end": {"HSE06": -0.18, "HISS": 0.0, "r²SCAN": -0.14, "RPBE": 0.37}}, "agreement_of_the_functionals": {"spread_of_the_barrier": "0.17 eV, or 22% of HSE06's barrier", "all_give_the_reaction_energy_one_sign": true}, "paths": {"HSE06": {"distance_along_it_angstrom": [0.0, 2.16, 4.11, 5.97, 8.1, 9.91, 11.74], "uncorrected_energy_eV": [0.0, 0.76, 0.24, 0.59, 0.22, 0.46, 0.0], "lengths_angstrom": {"Hf74–H211": [5.28, 4.5, 5.2, 4.97, 3.67, 2.63, 2.38], "Hf74–H212": [2.38, 2.73, 3.82, 5.28, 5.13, 4.69, 5.29], "O195–H211": [0.97, 0.97, 1.04, 0.99, 0.96, 1.73, 3.28], "O195–H212": [3.27, 1.26, 0.96, 0.97, 1.03, 0.96, 0.97], "H211–H213": [4.3, 2.85, 4.4, 4.22, 2.69, 0.79, 0.76], "H212–H213": [0.76, 1.02, 2.86, 4.62, 4.29, 3.0, 4.3]}}, "r²SCAN": {"distance_along_it_angstrom": [0.0, 2.03, 4.15, 5.93, 7.68, 9.25, 10.85], "uncorrected_energy_eV": [0.0, 0.74, 0.34, 0.75, 0.29, 0.35, 0.0], "lengths_angstrom": {"Hf74–H211": [5.28, 4.53, 5.25, 4.56, 3.57, 2.64, 2.37], "Hf74–H212": [2.37, 2.74, 4.05, 5.36, 5.05, 4.77, 5.28], "O195–H211": [0.97, 0.97, 1.04, 0.97, 0.97, 1.84, 3.28], "O195–H212": [3.28, 1.31, 0.97, 0.97, 1.02, 0.96, 0.97], "H211–H213": [4.32, 2.86, 4.5, 3.77, 2.57, 0.78, 0.76], "H212–H213": [0.76, 0.99, 3.14, 4.7, 4.18, 3.08, 4.32]}}}, "hydrogen's_vibrations_in_r²SCAN": {"moving_atoms_with_all_others_held": ["H211", "H212", "H213"], "harmonic_modes_per_cm": {"start": [260, 306, 438, 538, 637, 759, 889, 3431, 4141], "top": ["362i", 576, 607, 621, 739, 1514, 1549, 3501, 3537], "end": [261, 316, 440, 538, 637, 758, 891, 3432, 4137]}, "zero_point_energy_to_add_eV": {"barrier": {"H": 0.077, "D": 0.055}, "reverse_barrier": {"H": 0.076, "D": 0.054}, "reaction_energy": {"H": 0.001, "D": 0.0}}}, "rates": {"about": "Estimates as (kT/h) exp(−barrier/kT), with any zero-point term above, and with no entropy or tunnelling. They are for atoms that already lie as at that end, so the supply of a reactant isn't in them. A barrier under 0.15 eV has none, nor has a path with no top between its ends, or an end that is held or that lies over a dip. The isotope ratio is from the harmonic partition functions of the modes above. An error of 0.1 eV is a factor of 18 at 125 °C, and of 6 at 400 °C.", "forward at 125 °C": {"log10_per_second": {"r²SCAN": 2.5, "RPBE": 0.3}, "spread_in_decades": 2.2}, "forward at 400 °C": {"log10_per_second": {"r²SCAN": 7.0, "RPBE": 5.7}, "spread_in_decades": 1.3}, "reverse at 125 °C": {"log10_per_second": {"r²SCAN": 2.5, "RPBE": 0.3}, "spread_in_decades": 2.2}, "reverse at 400 °C": {"log10_per_second": {"r²SCAN": 7.0, "RPBE": 5.7}, "spread_in_decades": 1.3}}, "electrons_in_HSE06": {"gap of monolayer WSe₂, eV": 1.75, "start": {"iao_charges": {"H211": 0.37, "H212": 0.06, "H213": 0.01, "O195": -0.76}}, "top": {"iao_charges": {"H211": 0.39, "H212": 0.27, "H213": -0.28, "O195": -0.72}}, "end": {"iao_charges": {"H211": 0.05, "H212": 0.37, "H213": 0.01, "O195": -0.76}}}, "ends_in_HSE06": {"start": [{"atom": "H211", "bonds_angstrom": {"O195": 0.969}}, {"atom": "H212", "bonds_angstrom": {"H213": 0.757, "Hf74": 2.378}, "bond_angles_degrees": [82.1]}, {"atom": "H213", "bonds_angstrom": {"H212": 0.757}}, {"atom": "O195", "bonds_angstrom": {"H211": 0.969, "Hf51": 1.925}, "bond_angles_degrees": [130.5]}], "end": [{"atom": "H211", "bonds_angstrom": {"H213": 0.758, "Hf74": 2.377}, "bond_angles_degrees": [82.2]}, {"atom": "H212", "bonds_angstrom": {"O195": 0.968}}, {"atom": "H213", "bonds_angstrom": {"H211": 0.758}}, {"atom": "O195", "bonds_angstrom": {"H212": 0.968, "Hf51": 1.925}, "bond_angles_degrees": [130.7]}]}, "near_atoms_in_HSE06_angstrom": {"start": {"H213": [-0.74, -0.12, -0.44], "H212": [-0.41, 0.35, 0.05], "Hf74": [-0.51, -1.56, 1.46], "O195": [2.79, 1.03, -0.12], "O174": [1.43, -1.2, 1.09], "O197": [-0.66, 1.44, 1.93], "H211": [3.03, 1.96, -0.29], "Se46": [-0.22, -0.62, -3.0], "O159": [-2.14, -2.17, 0.17], "O193": [-2.41, -0.62, 1.99], "H203": [-2.05, -2.88, -0.47], "Hf51": [3.33, -0.17, 1.28], "Hf73": [-2.72, 1.41, 2.04], "Se30": [1.42, 2.25, -2.95], "O107": [0.45, 4.1, 0.01], "O189": [2.53, 0.75, 3.09], "Se15": [3.06, -0.63, -2.94], "O158": [3.62, 3.7, -0.06], "Hf55": [2.16, 4.78, 0.79], "O126": [4.78, 1.59, 1.98], "O122": [5.49, -0.42, 0.36], "Se2": [4.71, 2.24, -2.92], "Hf57": [5.07, 3.51, 1.25]}, "top, those over 0.1 Å from the start": {"H213": [0.0, 0.0, 0.0], "H212": [0.95, 0.37, 0.04], "Hf74": [-0.46, -1.56, 1.36], "O195": [2.14, 0.77, 0.12], "O174": [1.53, -1.43, 1.11], "H211": [2.29, 1.69, -0.11], "Hf51": [3.29, -0.37, 1.45], "O158": [3.52, 3.56, -0.02], "Hf55": [2.1, 4.69, 0.8]}, "end, those over 0.1 Å from the start": {"H212": [3.02, 1.95, -0.29], "H211": [-0.42, 0.35, 0.05]}}, "run_times": ["r²SCAN relaxation in our DFT code (210 atoms): 117 s on 16 vCPUs (AMD EPYC).", "r²SCAN single point with a search for lower states in our DFT code, 4 runs (210 to 212 atoms): 329 to 1,243 s each on 32 vCPUs (AMD EPYC, Intel Xeon).", "sketches of the reaction's routes from a model of springs: 6 s on 2 vCPUs (AMD EPYC).", "searches for saddles and their ends with a learned potential, and not DFT (212 atoms): 41 s on one shared H100.", "r²SCAN single point in our DFT code, 2 runs (212 atoms): 90 to 130 s each on 16 vCPUs (AMD EPYC, Intel Xeon).", "r²SCAN relaxation of a reaction's end in our DFT code, 2 runs (212 atoms): 243 to 362 s each on 16 vCPUs (AMD EPYC).", "search of the reaction's routes with the learned potential PET-MAD (212 atoms): 1,014 s on 16 vCPUs (AMD EPYC).", "r²SCAN elastic band in our DFT code (212 atoms): 147 s on one H100.", "HSE06 relaxation in our DFT code (210 atoms): 37 s on one H200.", "HSE06 single point with a search for lower states in our DFT code (210 atoms): 66 s on one H200.", "HSE06 relaxation of a reaction's end in our DFT code, 2 runs (212 atoms): 21 s each on one H100.", "HSE06 elastic band in our DFT code (212 atoms): 223 s on one H100.", "HSE06 single point with a search for lower states in our DFT code, 3 runs (212 atoms): 66 to 72 s each on one H100.", "HISS single point with a search for lower states in our DFT code, 3 runs (212 atoms): 89 to 116 s each on one H100.", "HISS single point with a search for lower states in our DFT code (210 atoms): 122 s on one H200.", "RPBE single point with a search for lower states in our DFT code, 3 runs (212 atoms): 112 to 141 s each on 32 vCPUs (AMD EPYC).", "RPBE single point with a search for lower states in our DFT code (210 atoms): 14 s on one H100.", "r²SCAN displacements of hydrogen in our DFT code, 3 runs (212 atoms): 999 to 1,733 s each on 16 vCPUs (AMD EPYC, Intel Xeon)."]}